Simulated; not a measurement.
{"series": "Guests put into the same voids of amorphous TiN, in which only the guest changes", "guest": "Si", "host": "amorphous TiN", "what": "One extra Si atom, put in turn into each cell's roomiest void and the roomiest that lies 4.5 Å or more from that, and the lowest way that was found out of the place in which it comes to rest. That can be the site of a host atom, which it has pushed away. These are single hops, often uphill or with neighbours moving too, and not a path across the film.", "method": "Plane-wave PAW DFT in our DFT code, in neutral cells at the host's own lattice, with a Gaussian smearing of 0.1 eV and no vibrational terms. r²SCAN relaxed the atoms to about 0.025 eV/Å, and ran climbing-image elastic bands to 0.06, at the one k-point (¼, ¼, ¼) and without the program's default test that a top has only one unstable direction. Its energies are single points with a search for lower electronic states, on a shifted 2×2×2 mesh, with a smooth cutoff centred on 510 eV, and are extrapolated to no smearing. PBEsol and RPBE have the same structures, scaled to the host's volume in that functional, with no relaxation or search of their own, so a very low barrier can come out negative. They start from r²SCAN's state, or for a foreign guest from V to Ni afresh, with a moment on it.", "search": "The learned potential PET-MAD-S 1.6 let the guest fall, up to six times, to any lower state that it found within 2 Å or behind a barrier under 0.3 eV. It then pulled it in up to 16 directions until it rested in a well 2 Å or more away, and relaxed up to six of those paths. r²SCAN ran up to four of the lowest. From r²SCAN's start, another learned potential then made bands to up to 32 points around the guest, and r²SCAN ran up to three of the lowest. Where r²SCAN met a lower start, both searches proposed again from there, for up to six rounds in all. r²SCAN's lowest band from the last start that moves the guest 1.8 Å or more is given, with any that ends in a well preferred.", "definitions": "The solution energy is the cell's with the guest, less the host's and that of an atom of the guest's element. Where the host relaxed to a lower state once the guest was taken out, that state is the reference (host_settled_by_eV). The barrier is the path's top over its start, and the top over the element is the sum of those two. Any settling of the glass along the path counts in its top and end. Where the guest's resting place includes the chief moves of a still lower state, which the same cell reached once a guest was taken out in another run, that one is the reference (host_settled_in_another_run_by_eV). An element's reference is its crystal, relaxed in each functional: diamond-type Si. A rate is (kT/h) exp(−barrier/kT), with that prefactor assumed, for a guest that is already at the start. It ignores the hop back, and so is no rate of diffusion. Neighbours lie within 0.45 Å of the sum of the two covalent radii. Charges and volumes are Bader's, and are null where the program warned of unstable basins at or beside the guest, and for Be, whose charges proved erratic. Moments are Hirshfeld's, and in a host that is otherwise no magnet a small one on the cell alone may be an artefact. atoms_near lists those within 3.6 Å of the guest, by their x, y and z from it in Å. band is at the one k-point, and gives each image's distance of the guest from its start in Å, and its energy in eV. Of the other bands, an unfinished one was usually stopped as too high, so its top is no saddle, and one to no well ends under 0.05 eV below its top. band's_warnings are the program's own codes. estimated_change_at_a_relaxed_volume_eV comes from the pressures and the bulk modulus, and isn't included in any value.", "lab_check": "This missed its check. It rests on three loose measurements of Cu's activation energy, with a mark of 25% on average. The last probably includes the energy of solution, and our mean top over the element is 58% under it. We found no value that we could use for amorphous Ta–N, Ta–Si–N, Ti–Si–N, W–N or a carbide. In 32 scored cases in metallic glasses the same barrier was on average 53% off, and too low in all. So these single hops' barriers and rates shouldn't be taken for those of long-range diffusion. No solution energy was checked.", "known_errors": "Sites differ, so in nitrides and carbides a case's mean solution energy has a standard error of about 0.24 eV (34% of its typical size), and its mean barrier one of 0.23 eV (18%). In other hosts those are 0.16 eV (26%) and 0.18 eV (16%). A missed path leaves a barrier too high, and a missed site leaves a solution energy too high and usually its barrier too low. A settling of the glass that no run exposed counts as binding, and leaves a solution energy too low. The later rounds of the search lowered the first round's top by over 0.1 eV in 161 of 791 voids. In 5% of hops the motion across the top is chiefly the host's, so the barrier of the guest's own step may differ. In 15 cases, a search twice as hard from another seed moved 90 solution energies by a mean of 0.24 eV (31% of their mean size): 22 down and 14 up by over 0.1 eV, and at worst by 2.0. It moved 88 barriers by a mean of 0.29 eV (22% of their mean size): 22 down and 24 up by over 0.1 eV, and at worst by 2.5. It moved those 15 cases' mean barriers by a mean of 0.16 eV (12% of their mean size). Going from the one k-point to the mesh moved 1309 barriers of voids and vacancies by a mean of 0.05 eV (5% of their mean size), and a 3×3×3 mesh then moved 16 voids' barriers by a mean of 0.02 eV (1% of their mean size). VASP's r²SCAN, on the same structures, differed from 23 barriers by a mean of 0.005 eV (0.5% of their mean size). The test of a top's order left 13 voids' barriers unchanged, 12 of them in metallic glasses. Three more, in trial cells of nitrides, gave no comparison, as the repeat found a lower start. No larger cell was tried.", "the_host": {"cells": "2 periodic cells with no surface, chosen from four or five for a low energy and no strong Bragg peak, though so small a cell can be partly ordered or demixed. Learned potentials quenched them from the melt (PET-MAD-S 1.6 at about 700 and 2000 K/ps), with springs to keep hot anions from pairing. The learned PET-MAD-S 1.6 annealed each briefly and kept whichever of 340 or more local disturbances, swaps of unlike atoms among them, lowered it, and r²SCAN relaxed it to about zero stress. Such a glass can still settle further, and a deposited film can be more porous, less pure or crystalline.", "atoms_in_a_cell": {"N": 60, "Ti": 60}, "in_r²SCAN_without_spin": {"density_g_cm3": 4.77, "one_cell's_rough_bulk_modulus_GPa": 200, "states_at_the_Fermi_level_per_eV_and_atom": 0.4, "mean_Bader_charges_e": {"N": -1.73, "Ti": 1.73}}}, "over_the_voids": {"solution_energy_eV": {"count": 4, "mean": {"r²SCAN": 0.62, "PBEsol": 0.1}, "r²SCAN's_range": [2.41], "r²SCAN's_standard_error": 0.67, "methods'_agreement_beyond_0.05_eV": {"on_each_member's_sign": {"agree": 3, "disagree": 1}, "on_each_pair's_order": {"agree": 6, "disagree": 0}}}, "barrier_eV": {"count": 4, "mean": {"r²SCAN": 1.92, "PBEsol": 1.98, "RPBE": 1.69}, "r²SCAN's_range": [0.91, 2.67], "r²SCAN's_standard_error": 0.38, "methods'_agreement_beyond_0.05_eV": {"on_each_member's_sign": {"agree": 4, "disagree": 0}, "on_each_pair's_order": {"agree": 6, "disagree": 0}}}, "top_over_the_element_eV": {"count": 4, "mean": {"r²SCAN": 2.54, "PBEsol": 2.08, "RPBE": 2.4}, "r²SCAN's_range": [1.53, 3.32], "r²SCAN's_standard_error": 0.37, "methods'_agreement_beyond_0.05_eV": {"on_each_member's_sign": {"agree": 4, "disagree": 0}, "on_each_pair's_order": {"agree": 6, "disagree": 0}}}}, "voids": [{"cell": 1, "solution_energy_eV": {"r²SCAN": 0.77, "PBEsol": 0.18, "RPBE": 0.74}, "end_over_start_eV": {"PBEsol": 1.22}, "log10_of_the_hop's_rate_per_s": {"100 °C": {"r²SCAN": -12.2, "PBEsol": -15.6, "RPBE": -10.6, "spread": 5.0}, "400 °C": {"r²SCAN": -0.7, "PBEsol": -2.6, "RPBE": 0.1, "spread": 2.7}}, "in_r²SCAN": {"start's_distance_from_the_void_Å": 0.4, "at_the_start": {"neighbours": {"N": {"count": 2, "shortest_Å": 1.82, "mean_Å": 1.83}, "Ti": {"count": 8, "shortest_Å": 2.51, "mean_Å": 2.77}}, "charge_e": 0.8, "volume_Å³": 12.9, "moment_μB": 0.0}, "host_atoms_displaced_over_1_Å_at_the_start": {}, "rise_in_the_cell's_pressure_on_insertion_GPa": 0.89, "estimated_change_at_a_relaxed_volume_eV": {"solution_energy": -0.02, "barrier": -0.08}, "at_the_top": {"neighbours": {"N": {"count": 1, "shortest_Å": 1.87, "mean_Å": 1.87}, "Ti": {"count": 6, "shortest_Å": 2.3, "mean_Å": 2.58}}, "charge_e": 0.06, "volume_Å³": 15.1, "moment_μB": 0.0}, "moving_most_across_the_top": "the guest", "at_the_end": {"neighbours": {"N": {"count": 2, "shortest_Å": 1.8, "mean_Å": 1.85}, "Ti": {"count": 7, "shortest_Å": 2.41, "mean_Å": 2.75}}, "charge_e": 0.72, "volume_Å³": 14.1, "moment_μB": 0.0}, "jump_Å": 2.77, "neighbours_left_behind": 7, "other_atoms_that_moved_over_1_Å": [], "band": [[0.0, 0.0], [0.0, 0.0], [0.3, 0.26], [0.7, 0.33], [0.8, 0.5], [1.2, 1.32], [1.6, 1.64], [2.0, 1.77], [2.4, 1.46], [2.8, 1.08]], "other_bands'_tops_eV": ["1.77", "1.83", "2.16", "1.48 (to no well)", "1.62 (to no well)"], "moved_with_spin": false, "rise_in_the_cell's_pressure_from_start_to_top_GPa": 1.3}}, {"cell": 1, "solution_energy_eV": {"r²SCAN": 2.41, "PBEsol": 1.73, "RPBE": 2.31}, "barrier_eV": {"r²SCAN": 0.91, "PBEsol": 0.83, "RPBE": 0.7}, "top_over_the_element_eV": {"r²SCAN": 3.32, "PBEsol": 2.56, "RPBE": 3.02}, "end_over_start_eV": {"r²SCAN": 0.4, "PBEsol": 0.88, "RPBE": 0.43}, "log10_of_the_hop's_rate_per_s": {"100 °C": {"r²SCAN": 0.6, "PBEsol": 1.7, "RPBE": 3.4, "spread": 2.8}, "400 °C": {"r²SCAN": 6.3, "PBEsol": 7.0, "RPBE": 7.9, "spread": 1.6}}, "in_r²SCAN": {"start's_distance_from_the_void_Å": 1.3, "at_the_start": {"neighbours": {"N": {"count": 4, "shortest_Å": 1.77, "mean_Å": 1.87}, "Ti": {"count": 7, "shortest_Å": 2.43, "mean_Å": 2.73}}, "charge_e": 2.16, "volume_Å³": 7.1, "moment_μB": 0.0}, "host_atoms_displaced_over_1_Å_at_the_start": {"Ti": 1}, "rise_in_the_cell's_pressure_on_insertion_GPa": 1.09, "estimated_change_at_a_relaxed_volume_eV": {"solution_energy": -0.02, "barrier": -0.03}, "at_the_top": {"neighbours": {"N": {"count": 2, "shortest_Å": 1.77, "mean_Å": 1.98}, "Ti": {"count": 6, "shortest_Å": 2.47, "mean_Å": 2.63}}, "charge_e": 0.74, "volume_Å³": 12.0, "moment_μB": 0.0}, "moving_most_across_the_top": "the guest", "at_the_end": {"neighbours": {"N": {"count": 1, "shortest_Å": 1.9, "mean_Å": 1.9}, "Ti": {"count": 6, "shortest_Å": 2.28, "mean_Å": 2.56}}, "charge_e": -0.4, "volume_Å³": 17.8, "moment_μB": 0.0}, "jump_Å": 2.67, "neighbours_left_behind": 8, "other_atoms_that_moved_over_1_Å": ["N 1.5", "Ti 1.1"], "band": [[0.0, 0.0], [0.3, 0.33], [0.7, 0.63], [1.1, 0.82], [1.6, 0.39], [1.8, 0.19], [1.8, 0.34], [1.8, 0.01], [1.9, -0.14], [2.2, 0.39], [2.7, 0.32]], "band's_warnings": ["neb_end_point"], "other_bands'_tops_eV": ["1.33", "1.11 (unfinished)", "1.11 (unfinished)", "1.25 (unfinished)", "1.50 (unfinished)"], "moved_with_spin": false, "rise_in_the_cell's_pressure_from_start_to_top_GPa": 0.52}}, {"cell": 2, "solution_energy_eV": {"r²SCAN": 0.02, "PBEsol": -0.42, "RPBE": 0.32}, "barrier_eV": {"r²SCAN": 2.67, "PBEsol": 2.77, "RPBE": 2.29}, "top_over_the_element_eV": {"r²SCAN": 2.69, "PBEsol": 2.35}, "end_over_start_eV": {"r²SCAN": 2.59, "PBEsol": 2.79, "RPBE": 2.25}, "log10_of_the_hop's_rate_per_s": {"100 °C": {"r²SCAN": -23.2, "PBEsol": -24.5, "RPBE": -18.1, "spread": 6.4}, "400 °C": {"r²SCAN": -6.9, "PBEsol": -7.6, "RPBE": -4.0, "spread": 3.6}}, "host_settled_in_another_run_by_eV": {"r²SCAN": 0.24}, "in_r²SCAN": {"start's_distance_from_the_void_Å": 0.7, "at_the_start": {"neighbours": {"N": {"count": 3, "shortest_Å": 1.76, "mean_Å": 1.77}, "Ti": {"count": 7, "shortest_Å": 2.59, "mean_Å": 2.83}}, "charge_e": 1.89, "volume_Å³": 8.8, "moment_μB": 0.0}, "host_atoms_displaced_over_1_Å_at_the_start": {"N": 1}, "rise_in_the_cell's_pressure_on_insertion_GPa": -0.3, "estimated_change_at_a_relaxed_volume_eV": {"solution_energy": 0.0, "barrier": -0.09}, "at_the_top": {"neighbours": {"N": {"count": 2, "shortest_Å": 1.86, "mean_Å": 1.87}, "Ti": {"count": 6, "shortest_Å": 2.27, "mean_Å": 2.59}}, "charge_e": 0.63, "volume_Å³": 12.6, "moment_μB": 0.0}, "moving_most_across_the_top": "the guest", "at_the_end": {"neighbours": {"N": {"count": 2, "shortest_Å": 1.8, "mean_Å": 1.81}, "Ti": {"count": 7, "shortest_Å": 2.28, "mean_Å": 2.64}}, "charge_e": 0.65, "volume_Å³": 12.9, "moment_μB": 0.0}, "jump_Å": 3.68, "neighbours_left_behind": 9, "other_atoms_that_moved_over_1_Å": [], "band": [[0.0, 0.0], [0.1, 0.12], [0.7, 0.68], [1.2, 0.91], [1.6, 1.52], [2.0, 1.85], [2.4, 2.07], [2.7, 2.43], [3.2, 2.54], [3.5, 2.8], [3.7, 2.71]], "other_bands'_tops_eV": ["2.84", "3.33", "3.19 (unfinished)", "3.57 (unfinished)", "3.76 (unfinished)"], "moved_with_spin": false, "rise_in_the_cell's_pressure_from_start_to_top_GPa": 1.93}}, {"cell": 2, "took_the_site_of_a_host_atom": "Ti", "doubts": ["Some of these results are doubtful; see the notes after them."], "solution_energy_eV": {"PBEsol": -1.08, "RPBE": -0.56}, "barrier_eV": {"r²SCAN": 2.24, "PBEsol": 2.21, "RPBE": 2.04}, "top_over_the_element_eV": {"r²SCAN": 1.53, "PBEsol": 1.13, "RPBE": 1.48}, "end_over_start_eV": {"r²SCAN": 2.04, "PBEsol": 2.11, "RPBE": 1.89}, "log10_of_the_hop's_rate_per_s": {"100 °C": {"r²SCAN": -17.3, "PBEsol": -17.0, "RPBE": -14.6, "spread": 2.7}, "400 °C": {"r²SCAN": -3.6, "PBEsol": -3.4, "RPBE": -2.1, "spread": 1.5}}, "host_settled_by_eV": {"r²SCAN": 1.14}, "in_r²SCAN": {"start's_distance_from_the_void_Å": 4.8, "at_the_start": {"neighbours": {"N": {"count": 2, "shortest_Å": 1.76, "mean_Å": 1.78}, "Ti": {"count": 6, "shortest_Å": 2.46, "mean_Å": 2.65}}, "charge_e": 0.76, "volume_Å³": 13.8, "moment_μB": 0.0}, "host_atoms_displaced_over_1_Å_at_the_start": {"N": 4, "Ti": 5}, "rise_in_the_cell's_pressure_on_insertion_GPa": 0.89, "estimated_change_at_a_relaxed_volume_eV": {"solution_energy": -0.04, "barrier": -0.04}, "at_the_top": {"neighbours": {"N": {"count": 2, "shortest_Å": 1.7, "mean_Å": 1.95}, "Ti": {"count": 6, "shortest_Å": 2.38, "mean_Å": 2.58}}, "charge_e": 0.34, "volume_Å³": 15.2, "moment_μB": 0.0, "atoms_near": "N 1.43 -0.54 -0.75; N 0.50 -0.14 2.13; Ti 1.01 -1.89 1.04; Ti -1.06 2.12 -0.38; Ti -1.65 0.35 1.73; Ti 0.45 0.68 -2.32; N -2.72 0.80 0.15; Ti 0.71 -2.16 -1.77; Ti -2.05 -1.09 -1.82; N -1.50 1.12 -2.34; N 0.43 2.86 -1.51; N -2.84 -2.09 -0.37; Ti 1.41 3.20 0.67"}, "moving_most_across_the_top": "the guest", "at_the_end": {"neighbours": {"N": {"count": 1, "shortest_Å": 1.86, "mean_Å": 1.86}, "Ti": {"count": 8, "shortest_Å": 2.37, "mean_Å": 2.72}}, "charge_e": -0.08, "volume_Å³": 16.0, "moment_μB": 0.0}, "jump_Å": 2.68, "neighbours_left_behind": 4, "other_atoms_that_moved_over_1_Å": [], "band": [[0.0, 0.0], [0.5, 1.01], [1.2, 2.29], [1.7, 1.9], [1.9, 1.68], [2.2, 1.89], [2.7, 2.04]], "band's_warnings": ["neb_end_point"], "other_bands'_tops_eV": ["2.29", "2.29", "3.07 (unfinished)", "5.20 (unfinished)"], "moved_with_spin": false, "rise_in_the_cell's_pressure_from_start_to_top_GPa": 0.47}, "notes_on_the_results": {"doubts": ["The host settled by 1.1 eV around this guest, so its cell is no longer quite the one that other guests met."]}}], "run_times": ["a search for paths on the learned potential PET-MAD-S 1.6 (121 atoms): 5,224 s on 16 vCPUs (AMD EPYC).", "r²SCAN relaxations and elastic bands in our DFT code, for a guest in a void, 5 runs (121 atoms): 38 to 94 s each on one H100.", "searches for saddles and their ends with a learned potential, and not DFT, 4 runs (121 atoms): 70 to 169 s each on one shared H100.", "r²SCAN relaxations and elastic bands in our DFT code, for a guest in a void, 4 runs (121 atoms): 970 to 1,660 s each on 16 vCPUs (AMD EPYC, AMD EPYC 9755, Intel Xeon).", "searches for lower electronic states, and single points in r²SCAN, PBEsol and RPBE, in our DFT code, 2 runs (121 atoms): 3,603 to 4,665 s each on 16 vCPUs (Intel Xeon).", "searches for lower electronic states, and single points in r²SCAN, PBEsol and RPBE, in our DFT code, 3 runs (120 to 121 atoms): 35 to 91 s each on one H100.", "a search for paths on the learned potential PET-MAD-S 1.6 (121 atoms): 1,746 s on 4 vCPUs (AMD EPYC).", "r²SCAN relaxation of an element's crystal in our DFT code (2 atoms): 6 s on 8 vCPUs (AMD EPYC).", "PBEsol relaxation of an element's crystal in our DFT code (2 atoms): 5 s on 8 vCPUs (AMD EPYC).", "RPBE relaxation of an element's crystal in our DFT code (2 atoms): 6 s on 8 vCPUs (AMD EPYC).", "searches for lower electronic states, and single points in r²SCAN, PBEsol and RPBE, in our DFT code, 2 runs (120 atoms): 33 to 42 s each on one H200."]}